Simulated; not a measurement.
{"formula": "C11H11F3N2O3S", "space_group": "P-1", "property": "refractive index and optical absorption", "method": {"name": "r²SCAN+rVV10 by independent particles, moved to HSE06's gap, without excitons, local fields, phonons or spin–orbit coupling", "program": "dft", "known_error": "In our tests on three crystals of molecules or rare-gas atoms the refractive index was 6 to 9% too high, partly because their relaxed cells are denser than the measured ones."}, "notes": ["Local fields, which are strong in a molecule or a molecular ion, would lower the index most along its bonds, and can halve the birefringence, though they hardly changed a carbonate's.", "The onsets rest on HSE06's gap, which is too narrow in such crystals, and leave out excitons, which lower a real edge and so take back much of that error, or reverse it. In our two tests, that gap lay 0.3 and 0.4 eV above the measured edge of absorption.", "Coordinates of k are in the reciprocal axes of the conventional cell.", "The remaining notes are on the crystal's structure and ground state.", "In a crystal of molecules, the gap in r²SCAN+rVV10 was typically 35 to 45% narrower than by G₀W₀ in our tests."], "structure": {"cell": {"a": 6.096, "b": 8.805, "c": 12.302, "alpha": 102.95, "beta": 101.46, "gamma": 95.91}, "sites": [["C", "2i", 0.0212, 0.3574, 0.3228], ["C", "2i", 0.0204, 0.7226, 0.4822], ["C", "2i", 0.1577, 0.8059, 0.965], ["C", "2i", 0.1606, 0.7924, 0.3179], ["C", "2i", 0.1953, 0.3368, 0.5058], ["C", "2i", 0.1926, 0.704, 0.6681], ["C", "2i", 0.2184, 0.3796, 0.4059], ["C", "2i", 0.2205, 0.9706, 0.3456], ["C", "2i", 0.2159, 0.7452, 0.5679], ["C", "2i", 0.2415, 0.3011, 0.6752], ["C", "2i", 0.3415, 0.2961, 0.7941], ["H", "2i", 0.0743, 0.0255, 0.3167], ["H", "2i", 0.0993, 0.7422, 0.2259], ["H", "2i", 0.2822, 0.0198, 0.4379], ["H", "2i", 0.271, 0.3741, 0.8562], ["H", "2i", 0.3078, 0.7384, 0.3465], ["H", "2i", 0.3089, 0.1771, 0.8063], ["H", "2i", 0.3393, 0.7144, 0.7369], ["H", "2i", 0.3525, 0.0032, 0.303], ["H", "2i", 0.3772, 0.4345, 0.3947], ["H", "2i", 0.3808, 0.7874, 0.5563], ["H", "2i", 0.5233, 0.3346, 0.8137], ["O", "2i", 0.0329, 0.4152, 0.2241], ["O", "2i", 0.1793, 0.4219, 0.0576], ["O", "2i", 0.26, 0.2086, 0.1567], ["N", "2i", 0.0148, 0.2573, 0.6272], ["N", "2i", 0.3554, 0.3489, 0.605], ["S", "2i", 0.1161, 0.3148, 0.1212], ["F", "2i", 0.1314, 0.8688, 0.0696], ["F", "2i", 0.2172, 0.9209, 0.9176], ["F", "2i", 0.3192, 0.7161, 0.972]], "relaxed_in": "r²SCAN+rVV10", "starting_structure": "a measured one from the Crystallography Open Database"}, "values": {"refractive_index_at_long_wavelengths": 1.68, "electronic_permittivity": 2.81, "refractive_index_at_589_nm": 1.71, "refractive_index_at_589_nm_by_polarisation": {"at 27° from b": 1.52, "at 19° from a": 1.74, "at 17° from c": 1.86}, "birefringence_at_long_wavelengths": 0.301, "birefringence_at_589_nm": 0.344, "abbe_number": 26, "onset_of_direct_absorption_at_1_per_μm_eV": 4.8, "onset_above_band_gap_eV": 0.03, "onset_of_direct_absorption_at_10_per_μm_eV": 4.81, "direct_absorption_at_589_nm_per_μm": 0, "efficiency_of_an_ideal_solar_cell_0.5_μm_thick_by_direct_absorption_percent": 0.0}, "ground_state": {"method": "r²SCAN+rVV10", "program": "dft", "energy_above_hull_meV_per_atom": 301, "magnetic_order": "none"}, "notes_on_the_results": {"notes": ["Every transition is moved up by 0.77 eV, which makes the least direct gap 4.80 eV, as in HSE06. The band gap in HSE06 is 4.78 eV, and without phonons nothing is absorbed between the two.", "The transition across r²SCAN+rVV10's least direct gap, at a point near k = (0.43, 0.07, −0.1), is weak: its Kane energy 2|p|²/m is 0.52 eV, as a mean over polarisations. The first transition at that point whose mean Kane energy is 1 eV or more lies 0.20 eV higher. But absorption is strong just above that gap, so the transition across the least direct gap doesn't describe the edge.", "Some polarisation reaches 1 per μm at 4.80 eV, and at 5.73 eV all of them do, a spread of 0.93 eV. The first polarisation lies at 20° from c and the last nearly perpendicular to the ac plane, 69° apart. In between, the strongest absorption falls back to 0.00 per μm, at 5.50 eV.", "Up to 12 eV, the mean ε₂, smoothed by 0.1 eV, has 5 peaks, of which the lowest in energy and the most prominent are 3.7 at 5.0 eV, 4.5 at 5.9 eV, 0.91 at 6.9 eV and 1.1 at 8.6 eV.", "The remaining notes are on the crystal's structure and ground state.", "Its volume ends 6% smaller than in the measured structure from which it began. The calculation leaves out thermal and zero-point expansion."]}, "run_times": {"this_property": ["HSE06 single point with band energies (62 atoms, 12 k-points, bands at 8 k-points): 48 s on 32 vCPUs (Intel Xeon).", "r²SCAN+rVV10 single point with independent-particle optics (62 atoms, 30 k-points, 261 bands, k·p interpolation between the k-points): 57 s on 16 vCPUs (Intel Xeon).", "r²SCAN+rVV10 single point with independent-particle optics (62 atoms, 30 k-points, 1 k-point for the optics, 94 empty bands): 61 s on 16 vCPUs (Intel Xeon).", "Together these used 57 vCPU-minutes."]}}